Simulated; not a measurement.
{"formula": "K2InPuO6", "space_group": "Fm-3m", "property": "magnetic ground state among collinear orders", "method": {"name": "r²SCAN", "program": "dft", "known_error": "On compounds of Ce, Yb and the actinides in our tests, it told rightly whether a magnet has a net moment or is an antiferromagnet in 29 of 41, and gave moments to 30 of 43 that have no magnetic order."}, "notes": ["The moments are spins alone, and a site's is that within a sphere whose radius is about 0.4 of its atom's shortest bond.", "The values with spin–orbit coupling rest on a further run, with no atom moved and the spins started along c. All the others leave it out. A small change in an actinide's spin doesn't show that the coupling matters little.", "A partly filled 5f shell has several states in r²SCAN, and a calculation can end in one that is up to 0.1 eV per atom above the lowest, with another gap and another ranking of the magnetic orders.", "The moments on plutonium are the spins alone, without the orbital moment, which opposes the spin and is usually as large or larger. The real moments on plutonium, and their order, may be quite different, or they may vanish.", "r²SCAN puts the filled 5f levels of plutonium too high and the empty ones too low, so the real gap may be much wider than r²SCAN's, as it was by 1.5 to 2 eV in our tests of three dioxides.", "With spin–orbit coupling a gap in r²SCAN is usually too narrow, so it needn't be nearer the real one than the gap without."], "caution": "Some of these results are doubtful; see the notes after them.", "structure": {"cell": {"a": 8.317}, "sites": [["K", "8c", 0.25, 0.25, 0.25], ["In", "4a", 0, 0, 0], ["Pu", "4b", 0.5, 0.5, 0.5], ["O", "24e", 0.2595, 0, 0]], "relaxed_in": "r²SCAN", "starting_structure": "a calculated one from the Alexandria database"}, "values": {"magnetic_order": "antiferromagnetic", "kind_of_order_is_decided_in_this_method": true, "net_moment_μB_per_formula_unit": 0.0, "site_moments_μB": {"Pu": [1.17, -1.17], "O": [0.05, -0.05]}, "with_spin_orbit": {"sizes_of_spin_moments_μB": {"Pu": 1.08}}, "without_it_on_the_same_k_points": {"sizes_of_spin_moments_μB": {"Pu": 1.17}}, "list_of_orders": [{"order": "the ground state's order (spins opposed in 2/3 of the Pu–Pu pairs at 5.88 Å)", "energy_meV_per_magnetic_atom": -7.1}, {"order": "spins opposed in half of the Pu–Pu pairs at 5.88 Å", "energy_meV_per_magnetic_atom": -5.1}, {"order": "parallel spins", "energy_meV_per_magnetic_atom": 0}, {"order": "no moments", "energy_meV_per_magnetic_atom": 706}]}, "ground_state": {"method": "r²SCAN", "program": "dft", "energy_above_hull_meV_per_atom": 2}, "notes_on_the_results": {"notes": ["By their coarse meshes of k-points, the list's energies can be several meV off.", "Spins are opposed in 2/3 of the Pu–Pu pairs at 5.88 Å and in none at 8.32 Å. The spins form alternating (100) layers, 4.2 Å apart.", "This is the lowest state found from four collinear starts. The list's distances and energies, per Pu, are from rougher runs with fewer k-points, on the structure relaxed from parallel spins. With the full k-points, and relaxed only where that promised a gain, this state lies 7.0 meV per Pu below parallel spins. Relaxing this order promised next to no gain, so its structure is the one to which the parallel start relaxed. In the list, the state at +706 is a metal."]}}